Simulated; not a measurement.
{"formula": "Tl2AuSbBr6", "space_group": "P1", "property": "Mössbauer parameters", "of": {"nucleus": "197Au"}, "method": {"name": "r²SCAN+rVV10", "program": "dft", "known_error": "Those of linear gold(I) were 11 to 38% too small, and those of square-planar gold(III) up to 1.9 mm/s off, most of all where the measured one is near zero."}, "notes": ["Spin–orbit coupling is left out, which can move the gradients at and beside Tl, Au and Sb. In our tests it moved some heavy elements' by next to nothing, and Bi's in Bi₂Se₃ by over half.", "The remaining notes are on the crystal's structure and ground state.", "In our tests on compounds of Rh, Ir, Pd, Pt or Au with oxygen or a halogen, the gap in r²SCAN+rVV10 was typically 30 to 50% narrower than HSE06's, which may itself be too wide.", "With spin–orbit coupling a gap in r²SCAN+rVV10 is usually too narrow, so it needn't be nearer the real one than the gap without."], "caution": "The crystal's structure or ground state is in some doubt; see the notes after the results.", "values": {"sites": {"Au": {"isomer_shift_mm_per_s": null, "quadrupole_splitting_mm_per_s": -3.64, "Vzz_1e21_V_per_m2": -34.1, "asymmetry": 0.21, "Vzz_axis": "towards a neighbouring Br"}}}, "structure": {"cell": {"a": 7.699, "b": 7.797, "c": 7.794, "alpha": 94.93, "beta": 116.72, "gamma": 120.51}, "sites": [["Tl", "1a", 0, 0, 0], ["Tl", "1a", 0.0387, 0.6407, 0.5052], ["Au", "1a", 0.3134, 0.1243, 0.8027], ["Sb", "1a", 0.4879, 0.8208, 0.2533], ["Br", "1a", 0.017, 0.1781, 0.588], ["Br", "1a", 0.0163, 0.573, 0.9258], ["Br", "1a", 0.4125, 0.0729, 0.4403], ["Br", "1a", 0.4393, 0.5838, 0.4782], ["Br", "1a", 0.6472, 0.1215, 0.0435], ["Br", "1a", 0.6377, 0.6262, 0.0942]], "relaxed_in": "r²SCAN+rVV10", "starting_structure": "a calculated one from the Alexandria database"}, "ground_state": {"method": "r²SCAN+rVV10", "program": "dft", "energy_above_hull_meV_per_atom": 50, "magnetic_order": "none"}, "notes_on_the_results": {"notes": ["The parameters are for atoms at rest. Velocities are for the γ ray of 77.3 keV. The splitting has the sign of eQVzz, for the ground level's tabulated quadrupole moment Q of +547 mb (Stone, IAEA, INDC(NDS)-0833, 2021).", "At Au the isomer shift comes out as +0.21 mm/s.", "By Löwdin's projections in the DFT code, Au's d orbitals hold 9.69 electrons, and dxy + dx²−y² − (dxz + dyz)/2 − dz² is +0.20, with z along the axis of Vzz. These counts move charge from anions to cations, so they compare only between sites with like neighbours, and to about 0.03 electron. A positive imbalance makes Vzz more positive, but uneven p orbitals, which aren't counted, often outweigh it.", "The isomer shift is against a source in Pt, from the density at the nucleus by a straight line that is fitted to the measured shifts of 12 sites. It misses those by nearly a fifth of their range, so the shift isn't given as a value.", "The remaining notes are on the crystal's structure and ground state.", "The crystal's relaxation moved far from the starting structure.", "The crystal's strongest bonds, judged by their lengths, formed layers before its relaxation, and now form a three-dimensional network."]}, "run_times": {"this_property": ["r²SCAN+rVV10 single point with electric field gradients (10 atoms, 5×5×5 k-mesh): 71 s on 4 vCPUs (Intel Xeon).", "r²SCAN+rVV10 single point (10 atoms, 5×5×5 k-mesh): 33 s on 16 vCPUs (Intel Xeon).", "Together these used 14 vCPU-minutes."]}}